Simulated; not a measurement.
{"formula": "Ru2ZnAl3", "space_group": "P4/mmm", "property": "optical response and colour of a metal", "method": {"name": "r²SCAN", "program": "dft", "known_error": "In our tests on 21 metals, its reflectance near 633 nm missed the measured one by 4 percentage points in the median, but by 19 to 28 in copper, TiN and AuAl₂, and in an earlier test by 38 in VN."}, "notes": ["The spectrum is that of independent particles, without local fields or spin–orbit coupling. The free electrons' damping isn't calculated, but taken as 0.1 eV. The transitions between bands are smeared by 0.1 eV, and their lifetimes, which would smooth peaks and dips, are left out.", "A reflectance is a flat surface's at normal incidence, and the colour is that of its mirror reflection in daylight. They and ε are means over polarisations. The film is free-standing and has that mean ε, and the sunlight is AM1.5G. The sphere is far smaller than the wavelength, and a value for a range is a mean over photon energy. The dip is the lowest clear local minimum from 390 to 750 nm, and its place is only rough.", "The lowest plasmon is taken as the first energy at which ε₁ rises through zero with an ε₂ under 2, or under 5 if that zero is sharp. The strongest peak of energy loss can lie far higher. Over 8 eV ε₁ often grazes zero, so the plasmon can be many eV wide, and another zero could have counted. Its energy hasn't been tested against measurement."], "structure": {"cell": {"a": 3.101, "c": 8.515}, "sites": [["Ru", "2g", 0, 0, 0.3243], ["Zn", "1a", 0, 0, 0], ["Al", "1d", 0.5, 0.5, 0.5], ["Al", "2h", 0.5, 0.5, 0.1791]], "relaxed_in": "r²SCAN", "starting_structure": "a calculated one from the Alexandria database"}, "values": {"unscreened_plasma_energy_of_free_electrons_eV": 5.1, "least_unscreened_plasma_energy_over_polarisations_eV": 4.2, "polarisation_of_plasmon_and_onset": "across c", "lowest_plasmon_eV": 19.61, "interband_onset_eV": null, "reflectance_percent": {"450 nm": 44, "550 nm": 49, "633 nm": 53, "650 nm": 52}, "permittivity_at_633_nm": {"ε1": 2.7, "ε2": 21}, "dip_in_reflectance": {"wavelength_nm": 730, "reflectance_percent": 47}, "interband_ε2": {"0.5 eV": 21, "0.75 eV": 16, "1 eV": 17, "1.25 eV": 20, "1.5 eV": 17, "2 eV": 20, "3 eV": 13, "5 eV": 9.1}, "colour_CIELAB": {"L*": 76, "a*": 1, "b*": 5, "C*": 5}, "sunlight_absorbed_by_an_opaque_piece_percent": 46, "daylight_through_a_10_nm_film_percent": 26, "width_of_hyperbolic_range_eV": 0.0, "absorption_of_a_small_sphere_in_water_um2_per_um3": {"400 to 700 nm": 15, "700 to 1350 nm": 6.8}, "mean_interband_ε2_from_800_to_2500_nm": 18}, "ground_state": {"method": "r²SCAN", "program": "dft", "energy_above_hull_meV_per_atom": 64, "magnetic_order": "none"}, "notes_on_the_results": {"notes": ["The free electrons' plasma energy is 5.10 eV (5.5 across c and 4.2 along c). The plasmon is given for light polarised across c, where the crystal conducts best. That polarisation's ε₁ first rises through zero at 1.46 eV, but with an ε₂ of 16 that is too damped to count as a plasmon. The lowest zero that is sharp, or has little loss, is the plasmon at 19.61 eV.", "Up to 8 eV, the mean ε₂ of the transitions between bands has local peaks of 21 at 1.9 eV and 11 at 5.8 eV. For light polarised across c, the ε₂ of the transitions between bands is already over 1 at 0.3 eV, the lowest energy that is looked at, so no onset is given. A clear window, in which it stays under 1 just above the plasmon, is looked for only where the plasmon lies under 5 eV.", "At 633 nm, depending on the polarisation, it reflects 54% across c and 51% along c, a contrast of 3 points.", "The absorption of a small sphere of it in water has no strong, clear peak between 0.5 and 5 eV, but rises to 48 μm² per μm³ by 5 eV. The sphere's plasmon needs ε₁ near −3.5 and a small ε₂.", "From 0.76 eV to 1.45 eV, ε₁ is negative for one polarisation and positive for another, and that is the widest of several such stretches. But to count as hyperbolic it has to be larger in size than ε₂ in both, and no such range is 0.05 eV wide. Within that stretch it comes nearest at 0.92 eV, where ε is −20 + 20i across c and 12 + 20i along c."]}, "run_times": {"this_property": ["r²SCAN single point with independent-particle optics (6 atoms, 726 k-points, 363-point k-mesh for the optics, 64 bands, k·p interpolation between the k-points): 39 s on 4 vCPUs (AMD EPYC)."]}}